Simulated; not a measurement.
{"formula": "NaLiWF6", "space_group": "C2/c", "property": "magnetic ground state among collinear orders", "method": {"name": "r²SCAN+U (U = 3 eV on W)", "program": "dft", "known_error": "On oxides and halides with a U in our tests, it told rightly whether a magnet has a net moment or is an antiferromagnet in 158 of 184, missed measured ordered moments by 0.3 μB on average, and gave an order to 10 of 11 that really have none. Its competing phases and elements may have used any of our builds. Put on one zero, their energies agreed within 0.13 meV per atom in nine of ten, but about one magnetic run in fifty ended in another state."}, "notes": ["The moments are spins alone, and a site's is that within a sphere whose radius is about 0.4 of its atom's shortest bond. That holds only a third to three quarters of a 4d or 5d ion's spin.", "A label such as F3 counts that element's sites, in the structure's order.", "The values with spin–orbit coupling rest on a further run, with no atom moved and the spins started along c. All the others leave it out.", "This is the lowest state found from 11 collinear starts.", "The gap in r²SCAN+U may be too narrow, but a U on Mo or W can also open a gap in a crystal that is really a metal.", "The magnetic orders were compared without spin–orbit coupling, which is strong on W, and can change which is lowest.", "With a U, an order of the d orbitals can distort a crystal far more than it really does."], "caution": "Some of these results are doubtful; see the notes after them.", "structure": {"cell": {"a": 5.378, "b": 8.999, "c": 9.548, "beta": 90.13}, "sites": [["Na", "4a", 0, 0, 0], ["Li", "4e", 0, 0.3236, 0.25], ["W", "4e", 0, 0.6655, 0.25], ["F", "8f", 0.1478, 0.4984, 0.6422], ["F", "8f", 0.1738, 0.1849, 0.6385], ["F", "8f", 0.177, 0.1728, 0.1415]], "relaxed_in": "r²SCAN+U (U = 3 eV on W)", "starting_structure": "a calculated one from the Alexandria database"}, "values": {"magnetic_order": "ferromagnetic", "kind_of_order_is_decided_in_this_method": false, "net_moment_μB_per_formula_unit": 2.0, "magnetisation_T": 0.2, "site_moments_μB": {"W": 0.93, "F3": 0.04}, "with_spin_orbit": {"sizes_of_spin_moments_μB": {"W": 0.91}, "net_spin_moment_μB_per_formula_unit": 1.95}, "without_it_on_the_same_k_points": {"sizes_of_spin_moments_μB": {"W": 0.93}, "net_spin_moment_μB_per_formula_unit": 2.0}}, "ground_state": {"method": "r²SCAN+U", "program": "dft", "energy_above_hull_meV_per_atom": 18}, "notes_on_the_results": {"notes": ["The lowest orders that were compared lie within 1 meV per magnetic atom of each other, so in this method the crystal would order only below about 10 K, if at all, unless other pairs of spins couple more strongly.", "The crystal's relaxation began in space group P-31c with 18 atoms in the primitive cell, and didn't keep that symmetry.", "The magnetic order is undecided, since the lowest states are too close to rank with confidence. One of them has opposed spins and no net moment, and the values are for another.", "The electrons with a U may settle in several states, and this is the lowest that a search found in this cell. The orbitals with a U have less symmetry than the starting structure, and the atoms were free to follow. A run that starts from free atoms' orbitals, with high parallel spins, ends instead in a metal. That lies 62 meV per atom above the lowest state that a search of the orbitals finds, with both on a starting guess that a learned potential had relaxed and DFT hadn't."]}}